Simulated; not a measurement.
{"material": "amorphous SiO₂/largely crystalline HfO₂ with an oxide layer of 75% Zr and 25% Al", "family": "dipole layers between amorphous silica and largely crystalline hafnia", "design": {"dopant": "Zr", "codopant": "Al", "share": 25}, "added_cations_1e14_per_cm2": {"Al": 1.81, "Zr": 5.44}, "method": "Learned potentials made this structure. NEP89 quenched the two films, and PET-MAD relaxed them, and then, with every mass set to 25 u, melted the middle of the stack at 5000 K, held it at 3200 K for 4.5 ps, cooled it to 1400 K in 9 ps and then to 100 K, and relaxed it. r²SCAN at 500 eV (PAW, Γ point, dipole correction) then relaxed it for up to 12 steps, towards 0.12 eV/Å. Atoms tagged 0 stayed where the potentials put them, and those tagged 2 moved as one body. The undoped stacks' and crystalline oxides' values were calculated beforehand in the DFT code, with the same PAW files. A threshold shift is the vacuum step of a blank, which is the same stack with a layer of HfO₂, less this stack's.", "check_against_measurements": "This method missed its check: for six elements, differences between mean shifts were 0.32 V off, where 0.25 was allowed and predicting no change gives 0.44. That supports a large change's direction, and not its size. The other quantities are unchecked. Measured with Al alone, in other stacks: +40 mV for each 10¹⁴/cm² (Suarez-Segovia et al., IEEE Electron Device Letters), and +0.12 V for 0.56 nm of its oxide (Zheng et al., IEEE Transactions on Electron Devices, 2022). No measured shift was compared for Zr.", "limits": "There is no silicon channel, gate metal or fixed charge, and the layer was put at the interface by hand. The potentials have no explicit long-range electrostatics. PET-MAD's energies favour large dipoles more than r²SCAN's do, so it probably exaggerates differences between layers. The slab's free faces can set its gap. The melt's height is fixed by an assumed volume for each oxide, which the added thickness mostly repeats.", "note": "This is one small glass. Its step scatters from glass to glass by 0.6 to 1.2 V, depending on the layer, so only the mean of many is a prediction. A state's shares are as the DFT code divides it among the atoms, and another division would give other shares.", "zero_of_the_shifts": "The blank only adds HfO₂ to HfO₂, which should shift nothing, yet its vacuum step lies 0.26 ± 0.05 V from that of the stack with no layer, for an unknown cause. So the zero of these shifts is unsure by about that much, and those from the blank were mostly more negative than the measured ones. This layer's mean shift is negative from the blank and positive from the stack with no layer, so the calculation doesn't show which way it moves a threshold.", "threshold_shift_of_all_cells_V": {"mean": -0.049, "standard_error": 0.066, "cells": 128, "mean_from_the_stack_with_no_layer": 0.216}, "r2SCAN": {"vacuum_step_hafnia_less_silica_eV": -2.181, "slab_gap_eV": 4.355, "highest_filled_state_shares": {"O": 0.96, "Si": 0.04, "Hf": 0.0, "Zr": 0.0, "Al": 0.0}, "lowest_empty_state_shares": {"O": 0.39, "Si": 0.0, "Hf": 0.59, "Zr": 0.02, "Al": 0.0}, "threshold_shift_V": 0.637, "largest_force_left_eV_per_angstrom": 0.075, "dopants": {"Al": {"effective_coordination_number": 4.31, "oxygen_bond_angstrom": 1.804, "share_of_its_oxygens_on_Si": 0.11, "share_of_its_oxygens_on_Hf": 0.56}, "Zr": {"effective_coordination_number": 4.74, "oxygen_bond_angstrom": 2.046, "share_of_its_oxygens_on_Si": 0.29, "share_of_its_oxygens_on_Hf": 0.54}}, "Si_O_Si_bridges": 43, "oxygens_on_one_Si": 10, "O_O_bonds": 0}, "structure_from_the_learned_potentials": {"cell_angstrom": [10.5, 10.5, 29.0], "elements": "O Si Si Si O O O Si O O O O O O O Si O O Si Si O O Si O O Si O O Si O Si O Si O Si O O O Si O O O O O Si Si O O O Si O O O O Si O O Si O O O O O Si O Si O Si Si Si O O O O O Hf O Hf O O Hf Hf Hf Hf Hf O O O Hf O O O O Hf O Hf O O O O O O O O O O O O O Hf O Hf Hf O Hf Hf O O O O Hf Hf O O O Hf O O Hf O Hf Hf Hf O O O Hf O O O O Hf O O O Zr O O O O O O Al O Zr O O O Al Zr Zr O Zr O O O Zr", "tags": "11101010011010101100010010001110100001111110111101101010100001010011101011112111111121212122222122121222122212212221111121112221112222112212212111111111111111111111111", "positions_angstrom": [[7.958, 10.456, 16.856], [7.641, 8.5, 10.192], [1.867, 9.744, 10.588], [6.634, 8.382, 7.432], [1.474, 1.003, 13.98], [3.826, 2.789, 8.747], [9.259, 8.71, 10.214], [9.465, 2.589, 8.199], [0.504, 2.255, 7.736], [8.442, 7.547, 15.35], [2.884, 6.795, 11.455], [0.215, 10.23, 7.693], [5.3, 0.553, 12.224], [9.564, 5.928, 6.012], [7.04, 2.363, 11.327], [0.152, 10.073, 6.058], [8.75, 4.446, 11.133], [6.299, 5.182, 11.502], [8.408, 1.641, 5.763], [4.251, 2.934, 7.207], [5.741, 6.997, 7.434], [9.478, 2.29, 12.378], [5.97, 5.375, 7.355], [7.142, 5.053, 6.291], [5.189, 7.248, 10.222], [5.689, 0.572, 6.025], [8.088, 7.968, 6.888], [10.138, 7.206, 8.323], [8.584, 2.831, 11.14], [2.102, 4.203, 10.632], [5.667, 5.66, 10.067], [8.391, 1.663, 7.398], [3.581, 3.615, 10.156], [6.766, 9.087, 8.874], [2.854, 0.858, 6.07], [1.548, 0.157, 5.398], [4.211, 0.313, 5.355], [1.467, 0.694, 9.909], [10.496, 7.715, 9.777], [8.344, 6.284, 12.969], [4.215, 5.05, 9.872], [8.03, 4.948, 15.338], [1.324, 5.24, 12.887], [4.683, 4.481, 6.908], [7.799, 6.327, 14.507], [5.927, 9.606, 12.6], [4.8, 8.429, 12.545], [9.235, 2.295, 9.765], [3.076, 2.492, 6.145], [7.848, 5.701, 11.548], [0.396, 6.416, 10.697], [6.43, 4.784, 8.79], [7.701, 6.828, 10.345], [9.149, 4.119, 7.803], [4.035, 7.91, 11.184], [2.651, 0.53, 7.681], [1.301, 8.607, 9.6], [9.586, 7.378, 6.789], [9.504, 0.503, 5.364], [8.792, 3.213, 5.364], [6.974, 1.133, 5.174], [5.853, 2.616, 13.705], [6.045, 9.573, 6.519], [5.64, 2.144, 12.146], [5.433, 1.809, 7.061], [8.686, 4.574, 6.309], [3.034, 3.273, 14.757], [4.988, 6.094, 15.267], [1.694, 5.657, 11.371], [1.196, 0.878, 8.315], [4.373, 2.831, 11.359], [10.424, 8.464, 5.892], [8.351, 2.607, 20.122], [1.399, 10.358, 20.065], [1.274, 2.646, 20.194], [8.4, 6.693, 18.597], [10.143, 1.264, 22.011], [1.268, 6.577, 18.202], [4.835, 8.176, 19.984], [1.261, 5.114, 19.669], [3.202, 4.212, 19.701], [10.103, 3.966, 19.717], [8.404, 1.206, 18.36], [6.723, 9.362, 19.721], [6.643, 5.043, 23.399], [1.377, 7.805, 20.124], [4.894, 8.995, 23.764], [5.068, 2.653, 19.965], [4.894, 7.627, 22.293], [10.076, 7.857, 18.205], [3.138, 3.792, 21.813], [6.642, 6.511, 22.005], [10.146, 3.792, 21.816], [10.142, 5.041, 23.402], [3.14, 1.263, 22.008], [9.259, 3.844, 16.506], [4.89, 3.746, 23.764], [1.395, 8.992, 23.765], [5.269, 4.623, 15.855], [10.142, 6.511, 22.009], [6.766, 5.489, 18.149], [1.394, 3.745, 23.776], [1.392, 0.934, 23.826], [8.392, 0.938, 23.825], [6.217, 0.564, 18.838], [8.389, 6.19, 23.823], [6.65, 3.79, 21.816], [4.894, 0.936, 23.818], [3.246, 5.86, 18.452], [4.893, 2.377, 22.292], [6.65, 9.04, 21.81], [1.529, 1.351, 18.609], [1.392, 7.626, 22.291], [1.391, 6.188, 23.823], [8.393, 7.628, 22.291], [10.179, 9.275, 19.689], [3.143, 2.814, 18.332], [8.418, 7.901, 20.216], [3.556, 6.319, 14.53], [1.561, 6.161, 16.278], [10.142, 10.288, 23.396], [2.936, 9.12, 19.655], [10.248, 0.257, 18.296], [7.071, 9.224, 11.504], [3.144, 6.512, 22.009], [6.645, 10.292, 23.395], [10.145, 9.041, 21.809], [3.47, 0.33, 18.752], [6.747, 3.981, 19.637], [8.438, 10.383, 19.934], [1.392, 2.379, 22.3], [8.394, 2.381, 22.298], [3.142, 10.288, 23.395], [8.398, 3.746, 23.775], [0.241, 3.651, 15.185], [8.445, 5.198, 20.019], [3.141, 5.041, 23.4], [6.646, 1.263, 22.005], [7.411, 3.022, 17.645], [4.894, 6.188, 23.826], [8.396, 8.995, 23.766], [8.19, 9.511, 15.206], [3.142, 9.04, 21.808], [5.061, 5.184, 19.977], [9.847, 5.306, 17.868], [3.082, 1.324, 15.372], [3.445, 9.32, 10.606], [1.693, 1.238, 16.639], [10.078, 2.708, 18.071], [8.474, 2.275, 15.352], [9.696, 10.343, 14.189], [3.637, 9.868, 15.296], [0.879, 9.833, 13.664], [4.973, 1.804, 16.607], [10.126, 1.927, 14.142], [1.277, 8.515, 14.686], [2.49, 8.315, 17.802], [6.208, 6.545, 14.331], [4.704, 1.589, 18.462], [2.856, 8.132, 15.721], [1.98, 4.878, 14.698], [4.792, 7.156, 16.499], [5.131, 6.651, 18.474], [1.171, 9.601, 12.008], [6.818, 8.028, 18.245], [6.641, 9.708, 14.052], [6.288, 2.952, 15.629]]}, "structure_after_r2SCAN": {"cell_angstrom": [10.5, 10.5, 29.0], "elements": "O Si Si Si O O O Si O O O O O O O Si O O Si Si O O Si O O Si O O Si O Si O Si O Si O O O Si O O O O O Si Si O O O Si O O O O Si O O Si O O O O O Si O Si O Si Si Si O O O O O Hf O Hf O O Hf Hf Hf Hf Hf O O O Hf O O O O Hf O Hf O O O O O O O O O O O O O Hf O Hf Hf O Hf Hf O O O O Hf Hf O O O Hf O O Hf O Hf Hf Hf O O O Hf O O O O Hf O O O Zr O O O O O O Al O Zr O O O Al Zr Zr O Zr O O O Zr", "tags": "11101010011010101100010010001110100001111110111101101010100001010011101011112111111121212122222122121222122212212221111121112221112222112212212111111111111111111111111", "positions_angstrom": [[7.79, 10.446, 16.749], [7.684, 8.556, 10.17], [1.905, 9.742, 10.526], [6.634, 8.382, 7.432], [1.384, 0.994, 13.814], [3.826, 2.789, 8.747], [9.294, 8.824, 10.155], [9.465, 2.589, 8.199], [0.504, 2.255, 7.736], [8.276, 7.479, 15.392], [2.883, 6.812, 11.379], [0.215, 10.23, 7.693], [5.299, 0.569, 12.169], [9.564, 5.928, 6.012], [6.969, 2.429, 11.215], [0.152, 10.073, 6.058], [8.755, 4.476, 11.106], [6.328, 5.232, 11.478], [8.408, 1.641, 5.763], [4.251, 2.934, 7.207], [5.741, 6.997, 7.434], [9.334, 2.299, 12.389], [5.97, 5.375, 7.355], [7.142, 5.053, 6.291], [5.206, 7.232, 10.173], [5.689, 0.572, 6.025], [8.088, 7.968, 6.888], [10.138, 7.206, 8.323], [8.53, 2.867, 11.104], [2.051, 4.246, 10.547], [5.653, 5.639, 10.053], [8.391, 1.663, 7.398], [3.531, 3.618, 10.132], [6.766, 9.087, 8.874], [2.854, 0.858, 6.07], [1.548, 0.157, 5.398], [4.211, 0.313, 5.355], [1.481, 0.711, 9.907], [10.508, 7.794, 9.736], [8.332, 6.32, 12.959], [4.207, 5.035, 9.88], [7.802, 4.878, 15.199], [1.244, 5.284, 12.777], [4.683, 4.481, 6.908], [7.66, 6.314, 14.44], [5.913, 9.619, 12.539], [4.791, 8.443, 12.472], [9.228, 2.302, 9.766], [3.076, 2.492, 6.145], [7.875, 5.753, 11.509], [0.371, 6.502, 10.669], [6.43, 4.784, 8.79], [7.788, 6.9, 10.346], [9.149, 4.119, 7.803], [4.046, 7.913, 11.108], [2.651, 0.53, 7.681], [1.341, 8.633, 9.507], [9.586, 7.378, 6.789], [9.504, 0.503, 5.364], [8.792, 3.213, 5.364], [6.974, 1.133, 5.174], [5.83, 2.656, 13.614], [6.045, 9.573, 6.519], [5.602, 2.163, 12.07], [5.433, 1.809, 7.061], [8.686, 4.574, 6.309], [2.928, 3.288, 14.539], [4.851, 6.142, 15.105], [1.665, 5.707, 11.282], [1.196, 0.878, 8.315], [4.293, 2.828, 11.346], [10.424, 8.464, 5.892], [8.202, 2.699, 19.941], [1.235, 10.452, 19.854], [1.118, 2.74, 19.998], [8.234, 6.795, 18.377], [9.979, 1.362, 21.812], [1.113, 6.659, 18.027], [4.672, 8.281, 19.802], [1.104, 5.21, 19.495], [3.046, 4.292, 19.502], [9.943, 4.07, 19.54], [8.239, 1.292, 18.17], [6.559, 9.455, 19.522], [6.479, 5.141, 23.2], [1.221, 7.906, 19.932], [4.73, 9.093, 23.565], [4.877, 2.755, 19.766], [4.73, 7.725, 22.094], [9.924, 7.957, 18.005], [2.974, 3.891, 21.614], [6.479, 6.609, 21.806], [9.982, 3.891, 21.617], [9.978, 5.14, 23.203], [2.977, 1.362, 21.809], [9.187, 3.922, 16.343], [4.726, 3.844, 23.565], [1.231, 9.09, 23.566], [5.076, 4.674, 15.713], [9.978, 6.61, 21.81], [6.597, 5.588, 17.951], [1.231, 3.843, 23.577], [1.228, 1.033, 23.627], [8.229, 1.036, 23.626], [6.032, 0.659, 18.674], [8.225, 6.288, 23.624], [6.486, 3.889, 21.617], [4.73, 1.034, 23.619], [3.091, 5.935, 18.275], [4.729, 2.475, 22.093], [6.486, 9.138, 21.611], [1.353, 1.449, 18.404], [1.228, 7.725, 22.092], [1.228, 6.286, 23.624], [8.229, 7.727, 22.092], [10.013, 9.37, 19.489], [2.967, 2.912, 18.117], [8.258, 7.991, 20.009], [3.433, 6.378, 14.35], [1.451, 6.186, 16.137], [9.979, 10.387, 23.197], [2.775, 9.224, 19.458], [10.082, 0.347, 18.097], [7.096, 9.266, 11.48], [2.98, 6.611, 21.81], [6.481, 10.39, 23.196], [9.981, 9.139, 21.61], [3.292, 0.425, 18.526], [6.593, 4.08, 19.434], [8.273, 10.475, 19.738], [1.228, 2.478, 22.101], [8.231, 2.479, 22.099], [2.978, 10.386, 23.196], [8.234, 3.845, 23.576], [0.13, 3.731, 15.027], [8.279, 5.298, 19.812], [2.978, 5.139, 23.201], [6.482, 1.361, 21.806], [7.216, 3.109, 17.529], [4.73, 6.287, 23.627], [8.232, 9.093, 23.567], [8.127, 9.47, 15.154], [2.978, 9.138, 21.609], [4.91, 5.28, 19.796], [9.703, 5.402, 17.692], [2.958, 1.393, 15.238], [3.483, 9.327, 10.515], [1.462, 1.361, 16.416], [9.933, 2.799, 17.913], [8.434, 2.269, 15.367], [9.608, 10.325, 14.112], [3.492, 9.935, 15.132], [0.788, 9.823, 13.548], [4.818, 1.891, 16.444], [10.071, 1.904, 14.104], [1.112, 8.514, 14.606], [2.358, 8.39, 17.622], [6.091, 6.57, 14.181], [4.537, 1.679, 18.274], [2.744, 8.191, 15.558], [1.891, 4.914, 14.564], [4.663, 7.224, 16.318], [4.965, 6.743, 18.301], [1.212, 9.521, 11.937], [6.647, 8.12, 18.057], [6.593, 9.678, 14.008], [6.196, 3.044, 15.527]]}, "run_times": ["melt and quench of 2 cells with the learned potential PET-MAD, 64 runs (167 atoms): 2,811 to 7,148 s each on 4 vCPUs (AMD EPYC, Intel Xeon).", "r²SCAN relaxation, 128 runs (167 atoms): 130 to 963 s each on 16 vCPUs (AMD EPYC, Intel Xeon).", "HSE06 single point, 4 runs (167 atoms): 444 to 1,041 s each on 16 vCPUs (AMD EPYC, Intel Xeon)."]}